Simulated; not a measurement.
{"formula": "Sr2CoMoO6", "space_group": "C2/m", "property": "refractive index and optical absorption", "method": {"name": "r²SCAN+U by independent particles, moved to HSE06's gap, without excitons, local fields, phonons or spin–orbit coupling", "program": "dft", "known_error": "We have no test on magnets, and in our tests on 54 other crystals with direct gaps over 1.2 eV, it missed the refractive index measured below the gap by 3% on average."}, "notes": ["In a magnet one shift for all transitions is crude, and those within an ion's own shell, which colour many such crystals, are missing.", "The onsets share the error of HSE06's gap. In our tests on 44 magnetic insulators of 3d metals, HSE06 missed the measured gap, mostly an edge of absorption, by 0.7 eV on average, and was usually too wide.", "The remaining notes are on the crystal's structure and ground state.", "In our tests on oxides, the gap in r²SCAN with a U missed measured ones by 0.5 eV on average, and was about as often too wide as too narrow.", "r²SCAN+U can choose the wrong magnetic order, or give one to a crystal that really has none.", "With a U, an order of the d orbitals can distort a crystal far more than it really does."], "structure": {"cell": {"a": 9.689, "b": 5.58, "c": 5.632, "beta": 125.52}, "sites": [["Sr", "4i", 0.2512, 0, 0.7553], ["Co", "2a", 0, 0, 0], ["Mo", "2d", 0, 0.5, 0.5], ["O", "4i", 0.2603, 0, 0.3149], ["O", "8j", 0.0289, 0.2593, 0.7677]], "relaxed_in": "r²SCAN+U (U = 2.3 eV on Co and 2.7 eV on Mo)", "starting_structure": "a calculated one from the Materials Project"}, "values": {"refractive_index_at_long_wavelengths": 2.31, "electronic_permittivity": 5.35, "refractive_index_at_589_nm": 2.48, "refractive_index_at_589_nm_by_polarisation": {"at 22° from a": 2.47, "at 14° from b": 2.48, "at 20° from c": 2.49}, "birefringence_at_long_wavelengths": 0.016, "birefringence_at_589_nm": 0.023, "abbe_number": null, "onset_of_direct_absorption_at_1_per_μm_eV": 2.81, "onset_above_band_gap_eV": 0.29, "onset_of_direct_absorption_at_10_per_μm_eV": 2.99, "direct_absorption_at_589_nm_per_μm": 0, "efficiency_of_an_ideal_solar_cell_0.5_μm_thick_by_direct_absorption_percent": 6.5}, "ground_state": {"method": "r²SCAN+U", "program": "dft", "energy_above_hull_meV_per_atom": 0, "magnetic_order": "antiferromagnetic"}, "notes_on_the_results": {"notes": ["Every transition is moved up by 0.65 eV, which makes the least direct gap 2.59 eV, as in HSE06. The band gap in HSE06 is 2.52 eV, and without phonons nothing is absorbed between the two.", "The transition across r²SCAN+U's least direct gap is forbidden or nearly so: its Kane energy 2|p|²/m is under 0.01 eV. The first transition at that point whose mean Kane energy is 1 eV or more lies 1.62 eV higher.", "The polarisations' onsets lie close together: their spread, from where one reaches 1 per μm to where all do, is 0.05 eV.", "Up to 10 eV, the mean ε₂, smoothed by 0.1 eV, has peaks of 4.3 at 3.3 eV, 8.0 at 4.9 eV and 5.0 at 9.1 eV.", "The mean index rises by 0.1866 from 656 to 486 nm, for an Abbe number of 7.9, which doesn't count, since the crystal absorbs at or near those wavelengths.", "Sunlight (AM1.5G) offers 5.9 mA/cm² above the band gap of 2.52 eV, of which a film 500 nm thick on a mirror, with no reflection at its front, absorbs 3.2 by direct transitions. With only the radiative loss of a perfect absorber with that gap, a film's efficiency would be 6.5%.", "The remaining notes are on the crystal's structure and ground state.", "The crystal's relaxation began in space group I4/mmm with 10 atoms in the primitive cell, and didn't keep that symmetry."]}, "run_times": {"this_property": ["HSE06 single point (20 atoms, 32 k-points, spin-polarised): 90 s on 16 vCPUs (AMD EPYC).", "r²SCAN+U single point with independent-particle optics (20 atoms, 192 k-points, 183 bands, k·p interpolation between the k-points, spin-polarised): 2.5 min on 16 vCPUs (AMD EPYC).", "r²SCAN+U single point with independent-particle optics (20 atoms, 192 k-points, 1 k-point for the optics, 68 empty bands, spin-polarised): 94 s on 16 vCPUs (AMD EPYC).", "Together these used 89 vCPU-minutes."]}}